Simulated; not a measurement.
{"formula": "Cs2TiTeSe2", "space_group": "Cmcm", "property": "relaxed structure and formation energy", "method": {"name": "r²SCAN+rVV10", "program": "dft"}, "notes": ["A learned potential took the relaxation's first steps, and DFT finished it. No distortion of lower symmetry was looked for, except any that an order of spins or orbitals brings, so the crystal may be unstable against one.", "The values with spin–orbit coupling rest on a further run, with no atom moved. All the others leave it out.", "The hull is built from a list of measured and predicted phases of these elements, in the same method. Most of those were relaxed by a learned potential and then loosely by DFT, which in a few left the potential's cell as it was.", "In our tests the cohesive energies of 22 transition metals missed by 0.4 eV per atom on average, and a compound carries its elements' errors in proportion.", "Our list of phases has no other structure of this formula, so none was compared.", "Without spin–orbit coupling, a narrow gap in r²SCAN+rVV10 of a compound of Sb, Te, Hg or Tl can be too wide as well as too narrow."], "values": {"formation_energy_eV_per_atom": -1.427, "energy_above_hull_meV_per_atom": 0, "cohesive_energy_eV_per_atom": 3.82, "band_gap_eV": 1.14, "gap_is_direct": true, "least_direct_gap_eV": 1.14, "density_g_per_cm3": 4.61, "volume_Å3_per_atom": 35.98, "magnetic_order": "none", "formation_energy_with_spin_orbit_eV_per_atom": -1.425, "band_gap_with_spin_orbit_eV": 1.1, "least_direct_gap_with_spin_orbit_eV": 1.1, "dimensions_of_bonding": 3, "is_polar": false, "nearest_neighbours_Å": {"Ti–Se": 2.52, "Ti–Te": 2.6, "Cs–Se": 3.59}, "neighbours": {"Cs": "4 Se (2 at 3.59 and 2 at 3.64 Å), 4 Te (1 at 3.96, 2 at 3.99 and 1 at 4.58 Å), 3 Cs (1 at 4.07 and 2 at 4.37 Å) and 2 Ti at 4.39 and 4.44 Å", "Ti": "4 Se at 2.52 Å and 1 Te at 2.60 Å [TiSe₄Te square pyramid]", "Te": "1 Ti at 2.60 Å and 8 Cs (2 at 3.96, 4 at 3.99 and 2 at 4.58 Å)", "Se": "2 Ti at 2.52 Å (95° apart) and 4 Cs (2 at 3.59 and 2 at 3.64 Å)"}, "shortest_distances_of_other_pairs_Å": {"Ti–Ti": 3.71}, "lowest_mixture_of_other_formulas": [{"formula": "Cs2TiSe3", "space_group": "Cmcm", "share_of_atoms": 0.667, "formation_energy_eV_per_atom": -1.516, "structure_is_by_analogy": true}, {"formula": "Cs2TiTe3", "space_group": "Cmcm", "share_of_atoms": 0.333, "formation_energy_eV_per_atom": -1.151, "structure_is_by_analogy": true}], "energy_above_that_mixture_meV_per_atom": -33}, "structure": {"cell": {"a": 12.698, "b": 9.896, "c": 6.872}, "sites": [["Cs", "8g", 0.1602, 0.1774, 0.25], ["Ti", "4c", 0, 0.5709, 0.25], ["Te", "4c", 0, 0.8336, 0.25], ["Se", "8e", 0.3661, 0, 0]], "relaxed_in": "r²SCAN+rVV10", "before_relaxation": {"source": "a guess, made by putting other elements into another crystal's structure, and relaxing or resizing it with learned potentials", "space_group": "Cmcm", "cell": {"a": 12.964, "b": 9.966, "c": 6.885}, "sites": [["Cs", "8g", 0.1619, 0.1759, 0.25], ["Ti", "4c", 0, 0.5712, 0.25], ["Te", "4c", 0, 0.8322, 0.25], ["Se", "8e", 0.3689, 0, 0]]}}, "notes_on_the_results": {"notes": ["Through its 1 Te and 4 Se, Ti shares edges with 2 Ti. That count leaves out Cs.", "The formation energy is relative to bcc Cs, ω-Ti (lower in r²SCAN+rVV10 than its usual form), trigonal Te and trigonal Se.", "The relaxed crystal is itself among the listed phases, one built by analogy with a form of K₂TiTeSe₂.", "No moments survive from a start with parallel spins.", "The band gap is direct, at the zone-boundary point k = (1, 0, 0). Here k is in the reciprocal axes of the conventional cell."], "on_the_method": {"known_error": "On compounds with a large volume per atom in our tests, it missed measured formation enthalpies by 0.06 eV per atom and volumes by 1.7% on average. Its competing phases and elements may have used any of our builds. Put on one zero, their energies agreed within 0.13 meV per atom in nine of ten, but about one magnetic run in fifty ended in another state."}}, "run_times": {"relaxation_and_ground_state": ["The learned potential PET-MAD, first guess at the structure, which DFT may not use (12 atoms): 11 s on 4 vCPUs (Intel Xeon).", "r²SCAN+rVV10 single point, 2 runs (12 atoms): 21 s (3×3×3 k-mesh) and 28 s (24 k-points, spin-polarised) on 4 vCPUs (Intel Xeon).", "r²SCAN+rVV10 relaxation (12 atoms, 24 k-points, 7 steps): 44 s on 4 vCPUs (Intel Xeon).", "r²SCAN+rVV10 relaxation (12 atoms, 90 k-points, 2 steps): 8 s on 16 vCPUs (AMD EPYC).", "r²SCAN+rVV10 single point with band energies (12 atoms, 24 k-points, bands at 58 k-points): 15 s on 16 vCPUs (Intel Xeon).", "r²SCAN+rVV10 single point with band energies (12 atoms, 24 k-points, bands at 4 k-points): 19 s on 4 vCPUs (Intel Xeon).", "r²SCAN+rVV10+SOC single point with band energies (12 atoms, 3×3×3 k-mesh, bands at 9 k-points): 16 s on 16 vCPUs (Intel Xeon).", "Together these used 19 vCPU-minutes."]}}